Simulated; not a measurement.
{"formula": "Sc5Ru4Cu", "space_group": "P4/mmm", "property": "electric field gradients and quadrupole couplings", "method": {"name": "r²SCAN", "program": "dft", "known_error": "In our tests on 74 crystals, 83 quadrupole couplings of various elements lay typically 10% from the measured ones, and within 25% four times in five, though small ones can be far off."}, "notes": ["The gradients are for atoms at rest. Vzz is the tensor's principal value of largest size. A coupling is the size of eQVzz/h, for the isotope's tabulated quadrupole moment Q (Stone, IAEA, INDC(NDS)-0833, 2021). A site's number counts its element's sites in the structure's order."], "values": {"sites": {"Sc1": {"Vzz_1e21_V_per_m2": 0.14, "asymmetry": 0.0, "isotope": "45Sc", "quadrupole_coupling_size_MHz": 0.732, "highest_NQR_line_MHz": 0.157}, "Sc2": {"Vzz_1e21_V_per_m2": -0.05, "asymmetry": 0.0, "isotope": "45Sc", "quadrupole_coupling_size_MHz": 0.278, "highest_NQR_line_MHz": 0.06}, "Sc3": {"Vzz_1e21_V_per_m2": 2.06, "asymmetry": 0.0, "isotope": "45Sc", "quadrupole_coupling_size_MHz": 11.0, "highest_NQR_line_MHz": 2.35}, "Ru1": {"Vzz_1e21_V_per_m2": -0.32, "asymmetry": 0.0, "isotope": "101Ru", "quadrupole_coupling_size_MHz": 3.6, "highest_NQR_line_MHz": 1.08}, "Ru2": {"Vzz_1e21_V_per_m2": 2.14, "asymmetry": 0.0, "isotope": "101Ru", "quadrupole_coupling_size_MHz": 23.8, "highest_NQR_line_MHz": 7.13}, "Cu": {"Vzz_1e21_V_per_m2": -3.08, "asymmetry": 0.0, "Vzz_axis": "along c (towards a neighbouring Ru)", "isotope": "63Cu", "quadrupole_coupling_size_MHz": 16.4, "highest_NQR_line_MHz": 8.19}}}, "structure": {"cell": {"a": 3.217, "c": 15.88}, "sites": [["Sc", "1a", 0, 0, 0], ["Sc", "2g", 0, 0, 0.1985], ["Sc", "2g", 0, 0, 0.3945], ["Ru", "2h", 0.5, 0.5, 0.1008], ["Ru", "2h", 0.5, 0.5, 0.304], ["Cu", "1d", 0.5, 0.5, 0.5]], "relaxed_in": "r²SCAN", "starting_structure": "a calculated one from the Alexandria database"}, "ground_state": {"method": "r²SCAN", "program": "dft", "energy_above_hull_meV_per_atom": 14, "magnetic_order": "none"}, "notes_on_the_results": {"notes": ["By Löwdin's projections, Cu's d orbitals hold 9.71 electrons, and dxy + dx²−y² − (dxz + dyz)/2 − dz² is +0.02, with z along the axis of Vzz. These counts move charge from anions to cations, so they compare only between sites with like neighbours, and to about 0.03 electron. A positive imbalance makes Vzz more positive, but uneven p orbitals, which aren't counted, often outweigh it.", "At Sc1, Sc2, Sc3, Ru1 and Ru2, a coarser mesh of k-points may change the gradient by up to a quarter, or by 0.04 × 10²¹ V/m² where it is small."]}, "run_times": {"this_property": ["r²SCAN single point with electric field gradients (10 atoms, 2,400 k-points): 17 s on 16 vCPUs (AMD EPYC).", "r²SCAN single point with electric field gradients (10 atoms, 1,176 k-points): 38 s on 4 vCPUs (AMD EPYC).", "r²SCAN single point (10 atoms, 512 k-points): 29 s on 4 vCPUs (AMD EPYC).", "Together these used 9.0 vCPU-minutes."]}}